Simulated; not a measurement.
{"formula": "TiTa2W", "space_group": "Fm-3m", "property": "relaxed structure and formation energy", "method": {"name": "r²SCAN", "program": "dft", "known_error": "On alloys and other crystals with few anions or none in our tests, it missed measured formation enthalpies by 0.05 eV per atom and volumes by 1.5% on average. Its competing phases and elements may have used any of our builds. Put on one zero, their energies agreed within 0.13 meV per atom in nine of ten, but about one magnetic run in fifty ended in another state."}, "notes": ["A learned potential took the relaxation's first steps, and DFT finished it. No distortion of lower symmetry was looked for, except any that an order of spins or orbitals brings, so the crystal may be unstable against one.", "The values with spin–orbit coupling rest on a further run, with no atom moved and the spins started along c. All the others leave it out.", "The hull is built from a list of measured and predicted phases of these elements, in the same method. Most of those were relaxed by a learned potential and then loosely by DFT, which in a few left the potential's cell as it was.", "In our tests the cohesive energies of 22 transition metals missed by 0.4 eV per atom on average, and a compound carries its elements' errors in proportion.", "The states at the Fermi level are averaged over about 0.1 eV.", "The formation energy is relative to ω-Ti (lower in r²SCAN than its usual form), bcc Ta and bcc W.", "Our list of phases has no other structure of this formula, so none was compared.", "The relaxed crystal is itself among the listed phases, one from the Materials Project.", "r²SCAN can give a metal moments that are too large, or that the real one lacks, and can choose the wrong order."], "caution": "Some of these results are doubtful; see the notes after them.", "structure": {"cell": {"a": 6.493}, "sites": [["Ti", "4a", 0, 0, 0], ["Ta", "8c", 0.25, 0.25, 0.25], ["W", "4b", 0.5, 0.5, 0.5]], "relaxed_in": "r²SCAN", "before_relaxation": {"source": "a calculated one from the Alexandria database", "space_group": "Fm-3m", "cell": {"a": 6.511}, "sites": [["Ti", "4a", 0, 0, 0], ["Ta", "8c", 0.25, 0.25, 0.25], ["W", "4b", 0.5, 0.5, 0.5]]}}, "values": {"formation_energy_eV_per_atom": -0.018, "energy_above_hull_meV_per_atom": 41, "cohesive_energy_eV_per_atom": 7.16, "band_gap_eV": 0.0, "states_at_fermi_level_per_eV_per_atom": 1.1, "unenhanced_sommerfeld_coefficient_mJ_per_K2_per_mol_of_atoms": 2.59, "density_g_per_cm3": 14.41, "volume_Å3_per_atom": 17.11, "magnetic_order": "antiferromagnetic", "kind_of_order_is_decided_in_this_method": false, "net_moment_μB_per_formula_unit": 0.0, "formation_energy_with_spin_orbit_eV_per_atom": -0.017, "band_gap_with_spin_orbit_eV": 0.0, "states_at_fermi_level_with_spin_orbit_per_eV_per_atom": 1.12, "dimensions_of_bonding": 3, "is_polar": false, "nearest_neighbours_Å": {"Ta–W": 2.81, "Ti–Ta": 2.81}, "neighbours": {"Ti": "8 Ta at 2.81 Å and 6 W at 3.25 Å", "Ta": "4 Ti at 2.81 Å, 4 W at 2.81 Å and 6 Ta at 3.25 Å", "W": "8 Ta at 2.81 Å and 6 Ti at 3.25 Å"}, "lowest_mixture_of_other_formulas": [{"formula": "Ta2W", "space_group": "I4/mmm", "share_of_atoms": 0.75, "formation_energy_eV_per_atom": -0.079, "structure_is_from": "Alexandria"}, {"formula": "Ti", "share_of_atoms": 0.25}], "energy_above_that_mixture_meV_per_atom": 41}, "notes_on_the_results": {"notes": ["The magnetic order is undecided, since the lowest states are too close to rank with confidence.", "In its magnetic order, a distortion strains the crystal by up to 0.8%, which is averaged out in the structure that is given."]}, "run_times": {"relaxation_and_ground_state": ["The learned potential PET-MAD, first guess at the structure, which DFT may not use (4 atoms): 13 s on 4 vCPUs (AMD EPYC).", "r²SCAN single point, 6 runs: from 5 s (4 atoms, 8×8×8 k-mesh, light settings) to 83 s (16 atoms, 128 k-points, spin-polarised, light settings) on 4 vCPUs (AMD EPYC), summing to 2.1 min.", "r²SCAN single point, 2 runs (spin-polarised): 20 s (16 atoms, 128 k-points, light settings) and 21 s (8 atoms, 1,728 k-points) on 16 vCPUs (AMD EPYC).", "r²SCAN relaxation (4 atoms, 8×8×8 k-mesh, spin-polarised, 4 steps): 12 s on 4 vCPUs (AMD EPYC).", "r²SCAN relaxation, 3 runs (spin-polarised): from 12 s (4 atoms, 3,456 k-points, 4 steps) to 14 s (8 atoms, 256 k-points, 5 steps) on 16 vCPUs (AMD EPYC), summing to 40 s.", "r²SCAN single point (8 atoms, 256 k-points, spin-polarised, light settings): 63 s on 4 vCPUs (AMD EPYC).", "r²SCAN single point with band energies (8 atoms, 1,728 k-points, bands at 154 k-points, spin-polarised): 28 s on 16 vCPUs (AMD EPYC).", "r²SCAN single point with density of states (8 atoms, 196 k-points, 1,568-point k-mesh for the density of states, spin-polarised): 12 s on 16 vCPUs (AMD EPYC).", "r²SCAN+SOC single point with density of states (8 atoms, 196 k-points, 1,568-point k-mesh for the density of states): 64 s on 16 vCPUs (AMD EPYC).", "Together these used 64 vCPU-minutes."]}}